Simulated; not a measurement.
{"series": "Wet etching by HBr, with 3 further water molecules: AlCl₂(H₂O) bound to an element of group V", "what_changes": "the group that leaves", "about": "These values are gathered from the members' own records, and the series may have further members that aren't given here. A pair of members is compared in the methods that have both. The methods disagree on it if two put it in opposite orders, each by more than any stated margin, and it's otherwise too close to tell if one is within that margin. Signs are counted likewise. A percentage is null where the mean size is within the margin. Agreement between methods doesn't show that they're right.", "quantities": [{"quantity": "the free-energy barrier at 25 °C, in kJ/mol, as the largest rise from the separate reactants, their complex or an intermediate", "methods_and_checks": ["Each cluster is a free molecule, whose name gives the bond that breaks after a dash, or as atoms 1 and 2 of its SMILES, and one step's rate isn't a film's etch rate. The functionals' values are def2-TZVPD single points by PySCF 2.15.1, in SMD water unless another continuum is named, on B3LYP-D4's structures, which a learned potential proposed, and with B3LYP-D4's vibrations. Any CCSD(T) is Psi4 1.11's DLPNO, with MP2's correction to the basis limit and ωB97M-V's solvation. The separate reactants are the cluster alone, and the etchant with its waters, each at 1 mol/L but for water, which is pure. Every method's barrier is along the path whose top is the lowest found by ωB97M-V, though it may start from a minimum beside that path, and every method's highest free energy is on that same path, which needn't be the lowest by the other methods. These calculations missed their check against measurements. ωB97M-V's barriers are 13 kJ/mol (17%) off on average for molecules in water, and order 49 of 53 clearly different pairs rightly, but its differences are about as far off as the measured ones are large. Against films' etch rates it's 27 kJ/mol (30%) off for Si, Ge and their compounds, and 44 (54%) too low for metals' oxides. It orders only 24 of 35 clear pairs of films rightly, and wrongly makes nitride faster than silica in dilute HF, and Ge slower than Si in H₂O₂.", "A metal starts with at most four neighbours here, fewer than it has in many solids, and so may react far more easily than its film. Its levels include its uptake of water, which is taken to be fast, so they aren't like for like with a nonmetal's. It can take up only the case's own few waters, which it shares with any second metal, so it may still have too few.", "The etchant's parts start together, and the cost of bringing them together from a dilute bath is left out."], "members": [{"member": "AlCl₂(H₂O)–NH₂", "note": "Binding first. Its zero leaves out the coming together of Br⁻ and H₃O⁺ from a dilute bath, whose free energy is +25 kJ/mol by ωB97M-V at 1 mol/L, from three waters round each. The cluster's form has NH₃(Al) and OH(Al) in place of the named form's NH₂(Al) and OH₂(Al), since none was found that is clearly lower by ωB97M-V.", "ωB97M-V": 93.0, "PBE0-D3(BJ)": 92.3, "r²SCAN-D4": 97.5, "LC-ωPBE-D3(BJ)": 93.6, "ωB97M-V in C-PCM": 93.7}, {"member": "AlCl₂(H₂O)–PH₂", "note": "Binding first. Its zero leaves out the coming together of Br⁻ and H₃O⁺ from a dilute bath, whose free energy is +25 kJ/mol by ωB97M-V at 1 mol/L, from three waters round each.", "ωB97M-V": 45.1, "PBE0-D3(BJ)": 43.2, "r²SCAN-D4": 46.7, "LC-ωPBE-D3(BJ)": 44.3, "ωB97M-V in C-PCM": 46.0}, {"member": "AlCl₂(H₂O)–AsH₂", "note": "Direct. Its zero leaves out the coming together of Br⁻ and H₃O⁺ from a dilute bath, whose free energy is +25 kJ/mol by ωB97M-V at 1 mol/L, from three waters round each. Its record lists a doubt.", "ωB97M-V": 34.5, "PBE0-D3(BJ)": 44.2, "r²SCAN-D4": 39.2, "LC-ωPBE-D3(BJ)": 48.0, "ωB97M-V in C-PCM": 36.5}, {"member": "AlCl₂(H₂O)–SbH₂", "note": "Direct. Its zero leaves out the coming together of Br⁻ and H₃O⁺ from a dilute bath, whose free energy is +25 kJ/mol by ωB97M-V at 1 mol/L, from three waters round each.", "ωB97M-V": 56.6, "PBE0-D3(BJ)": 48.7, "r²SCAN-D4": 54.2, "LC-ωPBE-D3(BJ)": 47.6, "ωB97M-V in C-PCM": 55.0}], "agreement": {"margin": 4.0, "all methods": {"on_each_member's_sign": {"agree": 4, "disagree": 0}, "on_each_pair's_order": {"agree": 3, "disagree": 0, "too_close_to_tell": 3}}, "PBE0-D3(BJ) against ωB97M-V": {"on_each_member's_sign": {"agree": 4, "disagree": 0}, "on_each_pair's_order": {"agree": 5, "disagree": 0, "too_close_to_tell": 1}, "mean_difference": -0.2, "mean_absolute_difference_as_percent_of_the_mean_size": 8.8, "mean_absolute_difference_in_changes_between_members_as_percent_of_their_mean_size": 28.9}, "r²SCAN-D4 against ωB97M-V": {"on_each_member's_sign": {"agree": 4, "disagree": 0}, "on_each_pair's_order": {"agree": 6, "disagree": 0}, "mean_difference": 2.1, "mean_absolute_difference_as_percent_of_the_mean_size": 5.8, "mean_absolute_difference_in_changes_between_members_as_percent_of_their_mean_size": 12.9}, "LC-ωPBE-D3(BJ) against ωB97M-V": {"on_each_member's_sign": {"agree": 4, "disagree": 0}, "on_each_pair's_order": {"agree": 3, "disagree": 0, "too_close_to_tell": 3}, "mean_difference": 1.07, "mean_absolute_difference_as_percent_of_the_mean_size": 10.4, "mean_absolute_difference_in_changes_between_members_as_percent_of_their_mean_size": 36.8}, "ωB97M-V in C-PCM against ωB97M-V": {"on_each_member's_sign": {"agree": 4, "disagree": 0}, "on_each_pair's_order": {"agree": 6, "disagree": 0}, "mean_difference": 0.5, "mean_absolute_difference_as_percent_of_the_mean_size": 2.3, "mean_absolute_difference_in_changes_between_members_as_percent_of_their_mean_size": 5.9}}}, {"quantity": "the path's highest free energy above the separate reactants at 25 °C, in kJ/mol", "methods_and_checks": ["Each cluster is a free molecule, whose name gives the bond that breaks after a dash, or as atoms 1 and 2 of its SMILES, and one step's rate isn't a film's etch rate. The functionals' values are def2-TZVPD single points by PySCF 2.15.1, in SMD water unless another continuum is named, on B3LYP-D4's structures, which a learned potential proposed, and with B3LYP-D4's vibrations. Any CCSD(T) is Psi4 1.11's DLPNO, with MP2's correction to the basis limit and ωB97M-V's solvation. The separate reactants are the cluster alone, and the etchant with its waters, each at 1 mol/L but for water, which is pure. Every method's barrier is along the path whose top is the lowest found by ωB97M-V, though it may start from a minimum beside that path, and every method's highest free energy is on that same path, which needn't be the lowest by the other methods. These calculations missed their check against measurements. ωB97M-V's barriers are 13 kJ/mol (17%) off on average for molecules in water, and order 49 of 53 clearly different pairs rightly, but its differences are about as far off as the measured ones are large. Against films' etch rates it's 27 kJ/mol (30%) off for Si, Ge and their compounds, and 44 (54%) too low for metals' oxides. It orders only 24 of 35 clear pairs of films rightly, and wrongly makes nitride faster than silica in dilute HF, and Ge slower than Si in H₂O₂.", "A metal starts with at most four neighbours here, fewer than it has in many solids, and so may react far more easily than its film. Its levels include its uptake of water, which is taken to be fast, so they aren't like for like with a nonmetal's. It can take up only the case's own few waters, which it shares with any second metal, so it may still have too few.", "The etchant's parts start together, and the cost of bringing them together from a dilute bath is left out."], "members": [{"member": "AlCl₂(H₂O)–NH₂", "ωB97M-V": 50.1, "PBE0-D3(BJ)": 61.2, "r²SCAN-D4": 62.5, "LC-ωPBE-D3(BJ)": 54.8, "ωB97M-V in C-PCM": 39.8}, {"member": "AlCl₂(H₂O)–PH₂", "ωB97M-V": 32.0, "PBE0-D3(BJ)": 15.5, "r²SCAN-D4": 14.7, "LC-ωPBE-D3(BJ)": 19.3, "ωB97M-V in C-PCM": 23.9}, {"member": "AlCl₂(H₂O)–AsH₂", "ωB97M-V": 27.5, "PBE0-D3(BJ)": 12.8, "r²SCAN-D4": 12.6, "LC-ωPBE-D3(BJ)": 15.3, "ωB97M-V in C-PCM": 31.1}, {"member": "AlCl₂(H₂O)–SbH₂", "ωB97M-V": 47.2, "PBE0-D3(BJ)": 35.1, "r²SCAN-D4": 34.3, "LC-ωPBE-D3(BJ)": 34.3, "ωB97M-V in C-PCM": 53.4}], "agreement": {"margin": 4.0, "all methods": {"on_each_member's_sign": {"agree": 4, "disagree": 0}, "on_each_pair's_order": {"agree": 4, "disagree": 2}}, "PBE0-D3(BJ) against ωB97M-V": {"on_each_member's_sign": {"agree": 4, "disagree": 0}, "on_each_pair's_order": {"agree": 4, "disagree": 0, "too_close_to_tell": 2}, "mean_difference": -8.05, "mean_absolute_difference_as_percent_of_the_mean_size": 34.7, "mean_absolute_difference_in_changes_between_members_as_percent_of_their_mean_size": 102.9}, "r²SCAN-D4 against ωB97M-V": {"on_each_member's_sign": {"agree": 4, "disagree": 0}, "on_each_pair's_order": {"agree": 4, "disagree": 0, "too_close_to_tell": 2}, "mean_difference": -8.18, "mean_absolute_difference_as_percent_of_the_mean_size": 36.7, "mean_absolute_difference_in_changes_between_members_as_percent_of_their_mean_size": 109.8}, "LC-ωPBE-D3(BJ) against ωB97M-V": {"on_each_member's_sign": {"agree": 4, "disagree": 0}, "on_each_pair's_order": {"agree": 4, "disagree": 0, "too_close_to_tell": 2}, "mean_difference": -8.28, "mean_absolute_difference_as_percent_of_the_mean_size": 27.1, "mean_absolute_difference_in_changes_between_members_as_percent_of_their_mean_size": 64.2}, "ωB97M-V in C-PCM against ωB97M-V": {"on_each_member's_sign": {"agree": 4, "disagree": 0}, "on_each_pair's_order": {"agree": 4, "disagree": 1, "too_close_to_tell": 1}, "mean_difference": -2.15, "mean_absolute_difference_as_percent_of_the_mean_size": 18.0, "mean_absolute_difference_in_changes_between_members_as_percent_of_their_mean_size": 73.7}}}, {"quantity": "the free energy of the whole reaction with the neutral reagent, between separate molecules with no explicit water at 25 °C, in kJ/mol", "methods_and_checks": ["Each cluster is a free molecule, whose name gives the bond that breaks after a dash, or as atoms 1 and 2 of its SMILES, and one step's rate isn't a film's etch rate. The functionals' values are def2-TZVPD single points by PySCF 2.15.1, in SMD water unless another continuum is named, on B3LYP-D4's structures, which a learned potential proposed, and with B3LYP-D4's vibrations. Any CCSD(T) is Psi4 1.11's DLPNO, with MP2's correction to the basis limit and ωB97M-V's solvation. The separate reactants are the cluster alone, and the etchant with its waters, each at 1 mol/L but for water, which is pure.", "Against eight measured equilibria, ωB97M-V's net reactions are 28 kJ/mol (109%) too favourable for the four in which HF replaces a borate's OH, and 6 (47%) off on average for the rest."], "members": [{"member": "AlCl₂(H₂O)–NH₂", "note": "The form of [NH2][Al](<-[OH2])([Cl])[Cl] that is used has NH₃(Al) and OH(Al) in place of the named form's NH₂(Al) and OH₂(Al), since none was found that is clearly lower by ωB97M-V.", "ωB97M-V": 7.8, "PBE0-D3(BJ)": 6.6, "r²SCAN-D4": 10.8, "LC-ωPBE-D3(BJ)": 10.4, "CCSD(T)": 6.5, "ωB97M-V in C-PCM": 16.2}, {"member": "AlCl₂(H₂O)–PH₂", "ωB97M-V": -115.5, "PBE0-D3(BJ)": -106.8, "r²SCAN-D4": -112.8, "LC-ωPBE-D3(BJ)": -110.1, "CCSD(T)": -115.5, "ωB97M-V in C-PCM": -114.1}, {"member": "AlCl₂(H₂O)–AsH₂", "ωB97M-V": -106.5, "PBE0-D3(BJ)": -98.9, "r²SCAN-D4": -105.9, "LC-ωPBE-D3(BJ)": -102.4, "CCSD(T)": -106.6, "ωB97M-V in C-PCM": -104.0}, {"member": "AlCl₂(H₂O)–SbH₂", "ωB97M-V": -109.4, "PBE0-D3(BJ)": -99.5, "r²SCAN-D4": -109.5, "LC-ωPBE-D3(BJ)": -104.2, "CCSD(T)": -107.9, "ωB97M-V in C-PCM": -105.8}], "agreement": {"margin": 4.0, "all methods": {"on_each_member's_sign": {"agree": 4, "disagree": 0}, "on_each_pair's_order": {"agree": 4, "disagree": 0, "too_close_to_tell": 2}}, "PBE0-D3(BJ) against ωB97M-V": {"on_each_member's_sign": {"agree": 4, "disagree": 0}, "on_each_pair's_order": {"agree": 5, "disagree": 0, "too_close_to_tell": 1}, "mean_difference": 6.25, "mean_absolute_difference_as_percent_of_the_mean_size": 8.1, "mean_absolute_difference_in_changes_between_members_as_percent_of_their_mean_size": 9.2}, "r²SCAN-D4 against ωB97M-V": {"on_each_member's_sign": {"agree": 4, "disagree": 0}, "on_each_pair's_order": {"agree": 4, "disagree": 0, "too_close_to_tell": 2}, "mean_difference": 1.55, "mean_absolute_difference_as_percent_of_the_mean_size": 1.9, "mean_absolute_difference_in_changes_between_members_as_percent_of_their_mean_size": 3.1}, "LC-ωPBE-D3(BJ) against ωB97M-V": {"on_each_member's_sign": {"agree": 4, "disagree": 0}, "on_each_pair's_order": {"agree": 5, "disagree": 0, "too_close_to_tell": 1}, "mean_difference": 4.33, "mean_absolute_difference_as_percent_of_the_mean_size": 5.1, "mean_absolute_difference_in_changes_between_members_as_percent_of_their_mean_size": 2.5}, "CCSD(T) against ωB97M-V": {"on_each_member's_sign": {"agree": 4, "disagree": 0}, "on_each_pair's_order": {"agree": 5, "disagree": 0, "too_close_to_tell": 1}, "mean_difference": 0.025, "mean_absolute_difference_as_percent_of_the_mean_size": 0.9, "mean_absolute_difference_in_changes_between_members_as_percent_of_their_mean_size": 2.3}, "ωB97M-V in C-PCM against ωB97M-V": {"on_each_member's_sign": {"agree": 4, "disagree": 0}, "on_each_pair's_order": {"agree": 5, "disagree": 0, "too_close_to_tell": 1}, "mean_difference": 3.98, "mean_absolute_difference_as_percent_of_the_mean_size": 4.7, "mean_absolute_difference_in_changes_between_members_as_percent_of_their_mean_size": 5.9}}}]}